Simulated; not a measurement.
{"formula": "LiMnPO4", "space_group": "Pnma", "property": "the electronic and static permittivities, Born charges and optical vibrations at Γ", "method": {"name": "the dielectric response, starting from the crystal as relaxed in r²SCAN", "program": "our DFT code", "run_in": "r²SCAN, with HSE06's ε∞", "as_run": ["Our DFT code calculated the vibrations at Γ and the Born charges in r²SCAN, from the forces and the Berry phases with atoms moved, for the relaxed crystal, in its magnetic order. Perturbation theory here doesn't take that functional with spin, so the electronic permittivity is HSE06's, on the same structure. In our tests HSE06's electronic permittivity was 5% below the measured one in MnO, and 7 to 25% below PBEsol+U's in four oxides."], "by_quantity": ["birefringence: HSE06, on the structure from r²SCAN, of the electrons alone, at long wavelengths; in size", "electronic permittivity: HSE06, on the structure from r²SCAN", "refractive index: HSE06, on the structure from r²SCAN, of the electrons alone, at long wavelengths"], "in_general": "Perturbation theory gives the electronic permittivity and, except in most magnets, the Born charges. Where it can't take the ground state's functional, another stands in. Harmonic vibrations give the ions' part. Against measurements, r²SCAN's electronic permittivity was typically 5% off (HSE06's 2%), at worst 31% high or 66% low, and the top frequency 3%. Across 120 crystals, r²SCAN's static permittivity was typically 4% off below 20, and 21% above. Our DFT code gives the electrons' response and force constants. A repeat uses VASP. Our own scripts take slopes where runs give only forces or Berry phases, impose symmetry and sum rules, find the modes, and apply Gonze and Lee's formulas."}, "notes": ["Our DFT code calculated the vibrations at Γ and the Born charges in r²SCAN, from the forces and the Berry phases with atoms moved, for the relaxed crystal, in its magnetic order. Perturbation theory here doesn't take that functional with spin, so the electronic permittivity is HSE06's, on the same structure. In our tests HSE06's electronic permittivity was 5% below the measured one in MnO, and 7 to 25% below PBEsol+U's in four oxides."], "values": {"electronic_permittivity": "2.8 (in HSE06, on the structure from r²SCAN)", "static_permittivity": 9.3, "refractive_index": "1.673 (in HSE06, on the structure from r²SCAN)", "birefringence": "0.014 (in HSE06, on the structure from r²SCAN)", "lowest_optical_vibration_at_Γ_in_cm⁻¹": "87 (in r²SCAN)", "highest_vibration_at_Γ_without_the_longitudinal_shift_in_cm⁻¹": "1128 (in r²SCAN)", "highest_vibration_at_Γ_with_the_longitudinal_shift_in_cm⁻¹": 1166}, "structure": {"cell": {"a": 10.411, "b": 6.096, "c": 4.722}, "sites": [["Li", "4a", 0, 0, 0], ["Mn", "4c", 0.2191, 0.25, 0.4707], ["P", "4c", 0.4087, 0.25, 0.9104], ["O", "4c", 0.046, 0.25, 0.7128], ["O", "4c", 0.4052, 0.25, 0.2332], ["O", "8d", 0.161, 0.5486, 0.2779]], "relaxed_in": "r²SCAN", "starting_structure": "a measured one from the Crystallography Open Database"}, "notes_on_the_results": {"notes": ["Electronic permittivity ε∞, with the ions held: 2.82 along a, 2.80 along b and 2.78 along c, with a mean of 2.80. Well below the gap and above the vibrations, the mean gives a refractive index of 1.673, and the birefringence is 0.014.", "Born charges in e, as means over directions: Li +1.11 (principal values +0.83, +1.16 and +1.34), Mn +2.44 (principal values +2.14, +2.56 and +2.62), P +3.36, O1 −1.71 (principal values −2.49, −1.39 and −1.26), O2 −1.66 (principal values −2.44, −1.36 and −1.19), O3 −1.77 (principal values −2.46, −1.67 and −1.17).", "Static permittivity, with the ions free and the cell held: 9.47 along a, 10.1 along b and 8.34 along c, with a mean of 9.31. Of the 6.51 that the ions add to the mean, 1.36 comes from the vibration at 230 cm⁻¹ (kinetic energy 36% Mn, 28% O and 26% Li) and 1.26 from that at 138 cm⁻¹ (73% Li and 20% O). The lowest vibration that adds 0.1 or more is at 127 cm⁻¹ (52% O, 27% P and 16% Li), and adds 0.23. The polar vibrations' mean frequency, weighted by what each adds and taken over inverse squares, is 205 cm⁻¹.", "Optical vibrations at Γ, without the longitudinal shift, run from 87 to 1128 cm⁻¹, and number 81. The lowest one's kinetic energy is 43% O, 25% P and 24% Mn, and the highest one's 56% O and 43% P. With the field that a long polar wave brings, the highest frequency in any direction is 1166 cm⁻¹.", "For comparison, the crystal was relaxed again and calculated wholly in PBEsol, with a U of 3.9 eV on Mn. Its volume there is 0.8% larger. That gives a mean electronic permittivity of 3.04 and a static one of 9.75, with the lowest vibration at 86 cm⁻¹."]}, "run_times": {"this_calculation": ["Our DFT code, r²SCAN finite-difference Γ-point phonons with their ground state (28 atoms, 36 k-points, spin-polarised): 24 min on 16 vCPUs (AMD EPYC).", "Our DFT code, r²SCAN single point with Berry-phase polarisation, 26 runs (28 atoms, 60 k-points, spin-polarised): 49 s to 4.2 min each on 16 vCPUs, summing to 35 min.", "Our DFT code, HSE06 single point (28 atoms, 8 k-points, spin-polarised): 33 s on 16 vCPUs (AMD EPYC).", "Our DFT code, HSE06 DFPT permittivity and Born charges with their ground state (28 atoms, 8 k-points, spin-polarised): 5.7 min on 16 vCPUs (AMD EPYC).", "Our DFT code, PBEsol+U single point (28 atoms, 36 k-points, spin-polarised): 21 s on 4 vCPUs (AMD EPYC).", "Our DFT code, PBEsol+U single point (28 atoms, 126 k-points, spin-polarised): 39 s on 16 vCPUs (Intel Xeon).", "Our DFT code, PBEsol+U relaxation (28 atoms, 36 k-points, spin-polarised, 6 steps): 12 s on 16 vCPUs (AMD EPYC).", "Our DFT code, PBEsol+U single point with band energies, 3 runs (28 atoms, 126 k-points, spin-polarised): from 14 s (bands at 15 k-points) to 55 s (bands at 14 k-points) on 16 vCPUs, summing to 95 s.", "Our DFT code, PBEsol+U DFPT Γ-point phonons, permittivity and Born charges with their ground state (28 atoms, 36 k-points, spin-polarised): 12 min on 16 vCPUs (AMD EPYC).", "Together these used 21 vCPU-hours."]}}